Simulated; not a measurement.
{"material": "amorphous SiO₂/largely crystalline HfO₂ with an oxide layer of 75% Sr and 25% Ba", "family": "dipole layers between amorphous silica and largely crystalline hafnia", "design": {"dopant": "Ba", "codopant": "Sr", "share": 75}, "added_cations_1e14_per_cm2": {"Ba": 1.81, "Sr": 5.44}, "method": "Learned potentials made this structure. NEP89 quenched the two films, and PET-MAD relaxed them, and then, with every mass set to 25 u, melted the middle of the stack at 5000 K, held it at 3200 K for 4.5 ps, cooled it to 1400 K in 9 ps and then to 100 K, and relaxed it. r²SCAN at 500 eV (PAW, Γ point, dipole correction) then relaxed it for up to 12 steps, towards 0.12 eV/Å. Atoms tagged 0 stayed where the potentials put them, and those tagged 2 moved as one body. The undoped stacks' and crystalline oxides' values were calculated beforehand in the DFT code, with the same PAW files. A threshold shift is the vacuum step of a blank, which is the same stack with a layer of HfO₂, less this stack's.", "check_against_measurements": "This method missed its check: for six elements, differences between mean shifts were 0.32 V off, where 0.25 was allowed and predicting no change gives 0.44. That supports a large change's direction, and not its size. The other quantities are unchecked. No measured shift was compared for Ba. Measured with Sr alone, in other stacks: the most negative of five caps of unknown dose (Kirsch et al., Applied Physics Letters, 2008), whose shifts were 0.25 to 0.6 V in size (Sivasubramani et al., VLSI Symposium 2007).", "limits": "There is no silicon channel, gate metal or fixed charge, and the layer was put at the interface by hand. The potentials have no explicit long-range electrostatics. PET-MAD's energies favour large dipoles more than r²SCAN's do, so it probably exaggerates differences between layers. The slab's free faces can set its gap. The melt's height is fixed by an assumed volume for each oxide, which the added thickness mostly repeats.", "note": "This is one small glass. Its step scatters from glass to glass by 0.6 to 1.2 V, depending on the layer, so only the mean of many is a prediction. A state's shares are as the DFT code divides it among the atoms, and another division would give other shares.", "zero_of_the_shifts": "The blank only adds HfO₂ to HfO₂, which should shift nothing, yet its vacuum step lies 0.26 ± 0.05 V from that of the stack with no layer, for an unknown cause. So the zero of these shifts is unsure by about that much, and those from the blank were mostly more negative than the measured ones.", "threshold_shift_of_all_cells_V": {"mean": -1.08, "standard_error": 0.088, "cells": 127, "mean_from_the_stack_with_no_layer": -0.823}, "r2SCAN": {"vacuum_step_hafnia_less_silica_eV": -1.639, "slab_gap_eV": 3.728, "highest_filled_state_shares": {"Si": 0.0, "O": 0.9, "Hf": 0.0, "Sr": 0.06, "Ba": 0.04}, "lowest_empty_state_shares": {"Si": 0.0, "O": 0.41, "Hf": 0.58, "Sr": 0.01, "Ba": 0.0}, "threshold_shift_V": -0.226, "largest_force_left_eV_per_angstrom": 0.271, "dopants": {"Ba": {"effective_coordination_number": 6.2, "oxygen_bond_angstrom": 2.686, "share_of_its_oxygens_on_Si": 0.79, "share_of_its_oxygens_on_Hf": 0.21}, "Sr": {"effective_coordination_number": 5.1, "oxygen_bond_angstrom": 2.524, "share_of_its_oxygens_on_Si": 0.57, "share_of_its_oxygens_on_Hf": 0.48}}, "Si_O_Si_bridges": 43, "oxygens_on_one_Si": 11, "O_O_bonds": 0}, "structure_from_the_learned_potentials": {"cell_angstrom": [10.5, 10.5, 29.0], "elements": "Si O O O O Si O Si O O O O O O O O Si O O O O Si Si O Si Si Si Si O O O O O O O O O Si O O O Si Si O O O Si O Si Si Si Si O O Si O O O O O O O Si Si O O Si Si O Si O O O O O O O Hf O O O O O O Hf Hf Hf Hf Hf Hf Hf O O Hf Hf Hf Hf Hf Hf Hf Hf Hf Hf O O O O O Hf O O O Hf O O Hf O O O O O O O O O O O O O Hf O O Hf O O O O O Hf O O O O O Sr O O Sr O O Sr O O Sr O Ba Sr Sr Ba O", "tags": "0000011001100101111111111000100010000001101111100111010010010100111111102211121211121211122221211111122122122111212211122212221222112222111221121111111111111111", "positions_angstrom": [[9.438, 1.567, 7.247], [3.667, 6.087, 7.406], [10.252, 8.343, 5.626], [7.912, 2.169, 7.4], [0.241, 3.894, 8.528], [2.333, 8.134, 12.926], [8.867, 9.796, 12.68], [0.986, 3.529, 7.155], [6.335, 0.138, 7.161], [6.568, 6.633, 11.899], [4.951, 0.679, 11.938], [3.45, 8.221, 8.93], [4.907, 9.695, 5.27], [1.576, 2.19, 10.421], [9.073, 8.654, 8.126], [2.642, 4.334, 11.313], [1.61, 5.428, 11.939], [7.176, 0.606, 11.114], [1.234, 5.032, 13.443], [5.637, 9.228, 13.719], [0.751, 8.68, 12.808], [6.181, 7.444, 10.596], [8.052, 0.755, 12.463], [1.597, 2.13, 16.306], [10.014, 4.888, 9.619], [6.342, 1.71, 7.517], [2.511, 9.424, 8.34], [1.383, 8.343, 5.83], [2.467, 6.836, 11.936], [2.467, 2.821, 7.277], [5.47, 8.047, 7.21], [5.261, 2.635, 6.7], [9.077, 2.049, 12.077], [9.355, 0.16, 6.466], [1.267, 4.969, 6.481], [10.402, 2.577, 6.391], [9.43, 6.233, 8.866], [3.481, 10.419, 5.681], [10.253, 1.352, 8.641], [1.851, 10.326, 9.435], [5.299, 6.563, 9.495], [2.72, 5.62, 6.16], [10.145, 9.312, 11.779], [8.829, 4.08, 10.384], [5.962, 1.709, 9.117], [5.34, 8.755, 10.999], [2.816, 2.682, 11.368], [7.583, 8.795, 5.881], [6.082, 9.27, 6.346], [5.813, 1.649, 10.779], [4.929, 9.6, 12.31], [8.991, 7.699, 9.384], [2.229, 6.995, 5.396], [0.075, 0.192, 11.092], [9.071, 9.065, 6.537], [2.196, 9.582, 5.111], [2.568, 2.247, 12.906], [1.453, 8.596, 7.436], [3.56, 4.339, 5.493], [7.468, 7.868, 9.773], [3.37, 10.364, 7.322], [3.285, 9.362, 12.488], [4.518, 7.212, 8.219], [3.714, 2.834, 6.18], [7.439, 1.199, 13.877], [0.44, 5.461, 10.822], [0.21, 1.252, 16.389], [8.218, 3.447, 11.764], [4.3, 2.579, 10.74], [0.759, 0.935, 9.844], [6.664, 3.008, 11.431], [3.457, 1.497, 5.25], [0.263, 9.849, 21.862], [3.767, 2.075, 22.07], [0.22, 8.519, 18.226], [0.209, 0.792, 17.988], [5.484, 0.73, 19.838], [7.266, 0.603, 23.451], [5.506, 6.001, 20.134], [7.262, 9.849, 21.864], [5.542, 3.491, 20.091], [3.78, 8.713, 18.237], [1.453, 6.612, 16.84], [5.514, 7.01, 23.882], [7.233, 4.84, 19.676], [3.765, 0.601, 23.45], [8.959, 2.247, 18.529], [7.263, 10.164, 19.767], [2.13, 7.42, 18.434], [2.014, 8.44, 22.347], [9.015, 3.193, 22.366], [9.012, 4.567, 23.836], [2.015, 1.753, 23.886], [8.726, 7.613, 18.151], [5.514, 8.44, 22.346], [0.233, 9.959, 19.72], [2.086, 2.216, 18.462], [5.474, 2.106, 18.234], [5.462, 7.439, 18.714], [3.817, 4.784, 19.72], [3.714, 10.133, 19.714], [7.263, 5.859, 23.461], [3.764, 5.86, 23.461], [5.49, 8.734, 20.258], [9.013, 7.008, 23.882], [5.513, 9.814, 23.814], [1.918, 5.924, 19.761], [2.012, 4.567, 23.835], [5.515, 3.192, 22.367], [2.584, 7.758, 14.45], [3.74, 3.474, 18.154], [1.925, 0.727, 19.877], [0.264, 5.859, 23.46], [7.046, 8.856, 18.193], [3.762, 4.6, 21.882], [0.265, 0.603, 23.45], [9.082, 0.766, 19.964], [7.361, 0.977, 18.156], [8.608, 7.841, 16.18], [0.263, 4.601, 21.88], [5.514, 4.568, 23.835], [7.264, 4.601, 21.88], [1.986, 8.721, 20.197], [0.264, 2.078, 22.071], [9.017, 9.812, 23.815], [2.013, 7.009, 23.88], [9.311, 2.14, 16.36], [3.764, 7.323, 22.065], [0.263, 7.322, 22.063], [9.014, 8.438, 22.347], [7.071, 6.298, 18.174], [8.931, 3.523, 20.225], [2.016, 3.192, 22.367], [9.015, 1.752, 23.888], [7.264, 7.322, 22.064], [7.266, 2.077, 22.072], [2.116, 3.431, 20.212], [7.3, 3.514, 18.132], [0.27, 4.738, 19.824], [5.517, 1.752, 23.889], [2.015, 9.814, 23.815], [9.272, 5.946, 19.302], [8.917, 8.711, 20.104], [3.759, 9.848, 21.862], [7.492, 10.448, 15.869], [0.274, 3.383, 18.384], [8.305, 4.275, 13.134], [3.153, 5.591, 15.502], [9.881, 8.199, 10.646], [5.479, 5.276, 14.709], [6.917, 7.113, 14.2], [0.178, 0.127, 15.282], [5.622, 1.818, 16.274], [0.366, 8.217, 15.406], [3.687, 0.947, 18.084], [3.669, 0.807, 14.803], [0.284, 2.844, 13.709], [7.101, 3.466, 15.216], [5.012, 4.792, 12.211], [3.916, 6.199, 18.144]]}, "structure_after_r2SCAN": {"cell_angstrom": [10.5, 10.5, 29.0], "elements": "Si O O O O Si O Si O O O O O O O O Si O O O O Si Si O Si Si Si Si O O O O O O O O O Si O O O Si Si O O O Si O Si Si Si Si O O Si O O O O O O O Si Si O O Si Si O Si O O O O O O O Hf O O O O O O Hf Hf Hf Hf Hf Hf Hf O O Hf Hf Hf Hf Hf Hf Hf Hf Hf Hf O O O O O Hf O O O Hf O O Hf O O O O O O O O O O O O O Hf O O Hf O O O O O Hf O O O O O Sr O O Sr O O Sr O O Sr O Ba Sr Sr Ba O", "tags": "0000011001100101111111111000100010000001101111100111010010010100111111102211121211121211122221211111122122122111212211122212221222112222111221121111111111111111", "positions_angstrom": [[9.438, 1.567, 7.247], [3.667, 6.087, 7.406], [10.252, 8.343, 5.626], [7.912, 2.169, 7.4], [0.241, 3.894, 8.528], [2.215, 8.052, 12.894], [8.725, 9.678, 12.419], [0.986, 3.529, 7.155], [6.335, 0.138, 7.161], [6.687, 6.514, 11.785], [4.886, 0.561, 11.858], [3.45, 8.221, 8.93], [4.907, 9.695, 5.27], [1.485, 2.222, 10.4], [9.073, 8.654, 8.126], [2.409, 4.143, 11.766], [1.392, 5.381, 12.039], [7.059, 0.549, 10.851], [0.779, 5.236, 13.514], [5.424, 9.091, 13.712], [0.67, 8.634, 12.72], [6.26, 7.438, 10.578], [7.942, 0.639, 12.194], [0.89, 1.834, 15.875], [9.94, 4.849, 9.584], [6.342, 1.71, 7.517], [2.511, 9.424, 8.34], [1.383, 8.343, 5.83], [2.363, 6.712, 11.955], [2.467, 2.821, 7.277], [5.47, 8.047, 7.21], [5.261, 2.635, 6.7], [8.952, 1.957, 11.886], [9.355, 0.16, 6.466], [1.267, 4.969, 6.481], [10.402, 2.577, 6.391], [9.43, 6.233, 8.866], [3.481, 10.419, 5.681], [10.253, 1.352, 8.641], [1.873, 10.346, 9.432], [5.373, 6.564, 9.443], [2.72, 5.62, 6.16], [10.108, 9.277, 11.672], [8.696, 4.058, 10.28], [5.785, 1.783, 9.067], [5.293, 8.622, 11.037], [2.62, 2.503, 11.54], [7.583, 8.795, 5.881], [6.082, 9.27, 6.346], [5.674, 1.582, 10.722], [4.804, 9.516, 12.281], [9.004, 7.693, 9.361], [2.229, 6.995, 5.396], [0.061, 0.166, 11.053], [9.071, 9.065, 6.537], [2.196, 9.582, 5.111], [2.21, 1.885, 12.958], [1.453, 8.596, 7.436], [3.56, 4.339, 5.493], [7.504, 7.988, 9.785], [3.37, 10.364, 7.322], [3.171, 9.24, 12.38], [4.518, 7.212, 8.219], [3.714, 2.834, 6.18], [7.223, 1.025, 13.556], [0.368, 5.353, 10.806], [-0.446, 0.868, 15.989], [8.093, 3.365, 11.64], [4.097, 2.484, 10.85], [0.749, 0.929, 9.83], [6.515, 2.946, 11.387], [3.457, 1.497, 5.25], [-0.427, 9.671, 21.368], [3.077, 1.897, 21.576], [-0.423, 8.274, 17.8], [-0.434, 0.574, 17.618], [4.796, 0.53, 19.344], [6.576, 0.425, 22.957], [4.838, 5.808, 19.654], [6.572, 9.671, 21.37], [4.856, 3.298, 19.597], [3.114, 8.516, 17.74], [0.766, 6.206, 16.488], [4.824, 6.832, 23.388], [6.563, 4.631, 19.173], [3.075, 0.423, 22.955], [8.29, 2.022, 18.055], [6.583, 9.97, 19.28], [1.456, 7.199, 17.96], [1.324, 8.262, 21.852], [8.325, 3.015, 21.872], [8.322, 4.389, 23.341], [1.325, 1.575, 23.392], [8.087, 7.398, 17.737], [4.824, 8.262, 21.852], [-0.425, 9.748, 19.256], [1.394, 2.011, 18.005], [4.815, 1.901, 17.747], [4.802, 7.247, 18.244], [3.144, 4.587, 19.23], [3.034, 9.931, 19.225], [6.573, 5.681, 22.967], [3.074, 5.682, 22.966], [4.81, 8.547, 19.772], [8.323, 6.83, 23.387], [4.823, 9.636, 23.319], [1.259, 5.738, 19.319], [1.322, 4.389, 23.341], [4.825, 3.014, 21.873], [2.382, 7.758, 14.449], [3.047, 3.284, 17.65], [1.27, 0.54, 19.439], [-0.426, 5.681, 22.965], [6.39, 8.642, 17.713], [3.072, 4.422, 21.387], [-0.425, 0.425, 22.955], [8.4, 0.561, 19.505], [6.686, 0.774, 17.699], [8.07, 7.592, 15.791], [-0.427, 4.423, 21.386], [4.824, 4.39, 23.341], [6.574, 4.423, 21.386], [1.33, 8.527, 19.72], [-0.426, 1.9, 21.577], [8.327, 9.634, 23.32], [1.323, 6.831, 23.386], [8.682, 1.781, 15.928], [3.074, 7.145, 21.57], [-0.427, 7.144, 21.569], [8.324, 8.26, 21.852], [6.398, 6.09, 17.681], [8.259, 3.324, 19.735], [1.326, 3.014, 21.872], [8.325, 1.574, 23.394], [6.574, 7.144, 21.569], [6.576, 1.899, 21.578], [1.428, 3.246, 19.721], [6.632, 3.303, 17.641], [-0.393, 4.545, 19.322], [4.827, 1.574, 23.394], [1.325, 9.636, 23.32], [8.573, 5.732, 18.863], [8.239, 8.516, 19.632], [3.069, 9.67, 21.367], [6.931, 10.149, 15.415], [-0.405, 3.192, 17.887], [8.222, 4.133, 13.037], [2.771, 5.32, 15.219], [9.983, 8.132, 10.557], [4.96, 5.004, 14.191], [6.464, 6.801, 14.093], [-0.383, -0.382, 15.057], [4.969, 1.559, 15.826], [-0.203, 7.666, 14.9], [2.993, 0.745, 17.597], [2.929, 0.252, 14.837], [-0.074, 2.938, 13.712], [6.464, 3.112, 14.648], [4.801, 4.878, 11.531], [3.27, 5.996, 17.669]]}, "run_times": ["melt and quench of 2 cells with the learned potential PET-MAD, 64 runs (160 atoms): 2,636 to 7,212 s each on 4 vCPUs (AMD EPYC, Intel Xeon).", "r²SCAN relaxation, 127 runs (160 atoms): 93 to 1,221 s each on 16 vCPUs (AMD EPYC, Intel Xeon).", "HSE06 single point, 4 runs (160 atoms): 686 to 1,504 s each on 16 vCPUs (AMD EPYC, Intel Xeon)."]}